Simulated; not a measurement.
{"formula": "BaZnP2", "space_group": "I4/mmm", "property": "optical response and colour of a metal", "method": {"name": "r²SCAN", "program": "dft", "known_error": "In our tests on 21 metals, its reflectance near 633 nm missed the measured one by 4 percentage points in the median, but by 19 to 28 in copper, TiN and AuAl₂, and in an earlier test by 38 in VN."}, "notes": ["The spectrum is that of independent particles, without local fields or spin–orbit coupling. The free electrons' damping isn't calculated, but taken as 0.1 eV. The transitions between bands are smeared by 0.1 eV, and their lifetimes, which would smooth peaks and dips, are left out.", "A reflectance is a flat surface's at normal incidence, and the colour is that of its mirror reflection in daylight. They and ε are means over polarisations. The film is free-standing and has that mean ε, and the sunlight is AM1.5G. The sphere is far smaller than the wavelength, and a value for a range is a mean over photon energy. The dip is the lowest clear local minimum from 390 to 750 nm, and its place is only rough.", "The lowest plasmon is taken as the first energy at which ε₁ rises through zero with an ε₂ under 2, or under 5 if that zero is sharp. The strongest peak of energy loss can lie far higher."], "structure": {"cell": {"a": 3.963, "c": 23.203}, "sites": [["Ba", "4e", 0, 0, 0.1113], ["Zn", "4d", 0, 0.5, 0.25], ["P", "4c", 0, 0.5, 0], ["P", "4e", 0, 0, 0.3124]], "relaxed_in": "r²SCAN", "starting_structure": "a guess, made by putting other elements into another crystal's structure, and relaxing or resizing it with learned potentials"}, "values": {"unscreened_plasma_energy_of_free_electrons_eV": 3.68, "least_unscreened_plasma_energy_over_polarisations_eV": 0.17, "polarisation_of_plasmon_and_onset": "across c", "lowest_plasmon_eV": 1.95, "interband_onset_eV": null, "width_of_clear_window_above_plasmon_eV": 0.0, "reflectance_percent": {"450 nm": 27, "550 nm": 20, "633 nm": 23, "650 nm": 28}, "permittivity_at_633_nm": {"ε1": 3.8, "ε2": 2.0}, "dip_in_reflectance": {"wavelength_nm": 590, "reflectance_percent": 19}, "interband_ε2": {"0.5 eV": 5.6, "0.75 eV": 4.6, "1 eV": 7.8, "1.25 eV": 3.5, "1.5 eV": 2.5, "2 eV": 1.9, "3 eV": 4.9, "5 eV": 14}, "colour_CIELAB": {"L*": 53, "a*": 5, "b*": -10, "C*": 12}, "sunlight_absorbed_by_an_opaque_piece_percent": 55, "daylight_through_a_10_nm_film_percent": 72, "width_of_hyperbolic_range_eV": 1.43, "absorption_of_a_small_sphere_in_water_um2_per_um3": {"400 to 700 nm": 12, "700 to 1350 nm": 14}, "mean_interband_ε2_from_800_to_2500_nm": 4.7}, "ground_state": {"method": "r²SCAN", "program": "dft", "energy_above_hull_meV_per_atom": 165, "magnetic_order": "none"}, "notes_on_the_results": {"notes": ["The free electrons' plasma energy is 3.68 eV (4.5 across c and 0.2 along c). The plasmon is given for light polarised across c, where the crystal conducts best. With the transitions between bands, the lowest plasmon lies at 1.95 eV, where that polarisation's ε₁ rises through zero and ε₂, with the free electrons' part, is 2.4. With such a loss a zero counts only if its width is under a fifth of its energy, and this one's width is 0.36 eV. By axis, the lowest plasmons are: 1.95 eV across c and none under 8 eV (a zero at 5.79 eV is too damped) along c.", "Up to 8 eV, the mean ε₂ of the transitions between bands has local peaks of 9.6 at 0.9 eV and 15 at 4.8 eV. For light polarised across c, the ε₂ of the transitions between bands is already over 1 at 0.3 eV, the lowest energy that is looked at, so no onset is given. It is over 1 at the plasmon, so no clear window, in which it would stay under 1, opens there.", "At 633 nm, depending on the polarisation, it reflects 20% across c and 29% along c, a contrast of 9 points.", "Between 0.5 and 5 eV, a small sphere of it in water absorbs with its most prominent peak at 1.71 eV, where its cross-section for each volume is 42 μm² per μm³ and ε is −3.2 + 2.9i for the polarisation that absorbs most. The sphere's plasmon needs ε₁ near −3.5 and a small ε₂.", "From 0.3 eV, the lowest energy that is looked at, to 1.73 eV the crystal is hyperbolic: ε₁ is negative for one polarisation and positive for another, and in both larger in size than ε₂. The loss matters least at 0.60 eV, where ε is −75 + 13i across c and 10 + 0.09i along c. Its upper end is set by the negative ε₁, and just beyond it ε is −2.7 + 2.8i across c."]}, "run_times": {"this_property": ["r²SCAN single point with independent-particle optics (8 atoms, 324 k-points, 162-point k-mesh for the optics, 94 bands, k·p interpolation between the k-points): 66 s on 4 vCPUs (AMD EPYC)."]}}